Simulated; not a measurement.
{"material": "amorphous Ge₀.₇Hf₀.₃O₂ on GaN", "family": "amorphous insulators on GaN and silicon carbide", "design": {"channel": "GaN", "host": "Ge", "guest": "Hf", "share": 0.3, "nitrogen": 0}, "what": "one periodic stack of amorphous Ge₀.₇Hf₀.₃O₂ and GaN(0001), with two interfaces", "formula": "Ga120Hf12Ge28H18N120O89", "method": "Quenched from the melt with the learned potential PET-MAD, and partly relaxed in r²SCAN with the channel's inner planes held. The barriers use this stack's line-up, HSE06 edges for the channel, and dielectric-dependent PBE0 edges for the vibrating glass. The channel is two mirrored halves, whose backs are capped with hydrogen and face each other across a gap.", "check_against_measurements": {"summary": "Barriers for holes were compared with 18 photoemission values from three groups, mostly of simple oxides on GaN. A change of insulator within one group's values was 0.63 eV off, against 1.03 eV for predicting no change, but among the metal oxides alone it was hardly better than predicting no change. Barriers for electrons failed the same check (1.6 eV off, no better than no change), and oxynitrides, the interface's own dipole and the other properties are unchecked.", "properties": {"barrier for holes": {"bar": "missed, with an error in a change of 0.63 eV, where 0.5 was allowed and predicting no change gives 1.03", "least_change_taken_as_resolved": "0.65 eV"}}, "failed": {"barrier for electrons": "an error in a change of 1.63 eV, against a bar of 0.50 and 1.60 for predicting no change"}}, "known_limit": "Against 12 measured cases on GaN and SiC, ten of this method's conduction edges were within about 0.8 eV, as often high as low. MgO's was about 3 eV too low, and that of an oxide of Al and Ti 1.5 eV too high. So a change in the barrier for electrons between insulators was no better than predicting none.", "caveats": ["By our own rule, a cell is partly crystallised if its cations' strongest Bragg peak is over half a perfect crystal's. Glassy ones have 0.15 to 0.4 of it, and some lie between.", "The hybrid's gaps of these glasses can miss those of real films by about 2 eV either way. Silica's is 9.9 eV against a measured 8.9 (Afanas'ev and Stesmans, 2000), and MgO's barriers on GaN are 2.3 eV for holes and 0.1 for electrons, against a measured 1.2 and 2.8 (Supardan and colleagues, 2019)."], "quench_ps": 13.8, "partly_crystallised": false, "strongest_bragg_peak_of_the_cations": 0.197, "barriers_ev": {"electrons": 1.153, "holes": 2.279}, "r2scan_gap_at_one_k_point_ev": 2.361, "largest_force_left_ev_angstrom": 0.081, "structure_from_learned_potential": {"lattice_angstrom": [[9.567, 5.524, 0.0], [-9.567, 5.524, 0.0], [0.0, 0.0, 49.353]], "sites_fractional": [["Ga", 0.0014, 0.5028, 0.5679], ["Ga", 0.1692, 0.8349, 0.5694], ["Ga", 0.0016, 0.9973, 0.5671], ["Ga", 0.1553, 0.326, 0.5663], ["Ga", 0.3346, 0.6679, 0.5699], ["Ga", 0.3323, 0.1741, 0.5706], ["Ga", 0.5034, 0.505, 0.5703], ["Ga", 0.6718, 0.838, 0.5698], ["Ga", 0.501, 0.0037, 0.5697], ["Ga", 0.665, 0.3346, 0.5682], ["Ga", 0.8336, 0.6634, 0.5639], ["Ga", 0.8294, 0.1724, 0.5677], ["N", 0.1693, 0.6683, 0.5554], ["N", 0.3339, 0.007, 0.5566], ["N", 0.1655, 0.1635, 0.5546], ["N", 0.3302, 0.497, 0.5575], ["N", 0.5046, 0.8354, 0.5565], ["N", 0.4993, 0.3379, 0.5563], ["N", 0.6685, 0.6712, 0.5551], ["N", 0.8365, 0.0046, 0.5557], ["N", 0.6621, 0.1679, 0.5551], ["N", 0.8331, 0.4978, 0.5539], ["N", 0.0028, 0.8324, 0.5549], ["N", 0.9961, 0.3359, 0.5542], ["Ga", 0.1673, 0.667, 0.5162], ["Ga", 0.3337, 0.0016, 0.5169], ["Ga", 0.1674, 0.1658, 0.5156], ["Ga", 0.3336, 0.5003, 0.5168], ["Ga", 0.5009, 0.8339, 0.5167], ["Ga", 0.4995, 0.3338, 0.5166], ["Ga", 0.6659, 0.6674, 0.5157], ["Ga", 0.8334, 0.0003, 0.5162], ["Ga", 0.6654, 0.1664, 0.5159], ["Ga", 0.8333, 0.4986, 0.5151], ["Ga", 0.0017, 0.8339, 0.5154], ["Ga", 0.9991, 0.3337, 0.5153], ["N", 0.0, 0.5, 0.5029], ["N", 0.1667, 0.8333, 0.5029], ["N", 0.0, 0.0, 0.5029], ["N", 0.1667, 0.3333, 0.5029], ["N", 0.3333, 0.6667, 0.5029], ["N", 0.3333, 0.1667, 0.5029], ["N", 0.5, 0.5, 0.5029], ["N", 0.6667, 0.8333, 0.5029], ["N", 0.5, 0.0, 0.5029], ["N", 0.6667, 0.3333, 0.5029], ["N", 0.8333, 0.6667, 0.5029], ["N", 0.8333, 0.1667, 0.5029], ["Ga", 0.0, 0.5, 0.4633], ["Ga", 0.1667, 0.8333, 0.4633], ["Ga", 0.0, 0.0, 0.4633], ["Ga", 0.1667, 0.3333, 0.4633], ["Ga", 0.3333, 0.6667, 0.4633], ["Ga", 0.3333, 0.1667, 0.4633], ["Ga", 0.5, 0.5, 0.4633], ["Ga", 0.6667, 0.8333, 0.4633], ["Ga", 0.5, 0.0, 0.4633], ["Ga", 0.6667, 0.3333, 0.4633], ["Ga", 0.8333, 0.6667, 0.4633], ["Ga", 0.8333, 0.1667, 0.4633], ["N", 0.1667, 0.6667, 0.4503], ["N", 0.3333, 1.0, 0.4503], ["N", 0.1667, 0.1667, 0.4503], ["N", 0.3333, 0.5, 0.4503], ["N", 0.5, 0.8333, 0.4503], ["N", 0.5, 0.3333, 0.4503], ["N", 0.6667, 0.6667, 0.4503], ["N", 0.8333, 1.0, 0.4503], ["N", 0.6667, 0.1667, 0.4503], ["N", 0.8333, 0.5, 0.4503], ["N", 0.0, 0.8333, 0.4503], ["N", 1.0, 0.3333, 0.4503], ["Ga", 0.1667, 0.6667, 0.4106], ["Ga", 0.3333, 1.0, 0.4106], ["Ga", 0.1667, 0.1667, 0.4106], ["Ga", 0.3333, 0.5, 0.4106], ["Ga", 0.5, 0.8333, 0.4106], ["Ga", 0.5, 0.3333, 0.4106], ["Ga", 0.6667, 0.6667, 0.4106], ["Ga", 0.8333, 1.0, 0.4106], ["Ga", 0.6667, 0.1667, 0.4106], ["Ga", 0.8333, 0.5, 0.4106], ["Ga", 0.0, 0.8333, 0.4106], ["Ga", 1.0, 0.3333, 0.4106], ["N", 0.0, 0.5, 0.3977], ["N", 0.1667, 0.8333, 0.3977], ["N", 0.0, 0.0, 0.3977], ["N", 0.1667, 0.3333, 0.3977], ["N", 0.3333, 0.6667, 0.3977], ["N", 0.3333, 0.1667, 0.3977], ["N", 0.5, 0.5, 0.3977], ["N", 0.6667, 0.8333, 0.3977], ["N", 0.5, 0.0, 0.3977], ["N", 0.6667, 0.3333, 0.3977], ["N", 0.8333, 0.6667, 0.3977], ["N", 0.8333, 0.1667, 0.3977], ["Ga", 0.0, 0.5, 0.358], ["Ga", 0.1667, 0.8333, 0.358], ["Ga", 0.0, 0.0, 0.358], ["Ga", 0.1667, 0.3333, 0.358], ["Ga", 0.3333, 0.6667, 0.358], ["Ga", 0.3333, 0.1667, 0.358], ["Ga", 0.5, 0.5, 0.358], ["Ga", 0.6667, 0.8333, 0.358], ["Ga", 0.5, 0.0, 0.358], ["Ga", 0.6667, 0.3333, 0.358], ["Ga", 0.8333, 0.6667, 0.358], ["Ga", 0.8333, 0.1667, 0.358], ["N", 0.1667, 0.6667, 0.345], ["N", 0.3333, 1.0, 0.345], ["N", 0.1667, 0.1667, 0.345], ["N", 0.3333, 0.5, 0.345], ["N", 0.5, 0.8333, 0.345], ["N", 0.5, 0.3333, 0.345], ["N", 0.6667, 0.6667, 0.345], ["N", 0.8333, 1.0, 0.345], ["N", 0.6667, 0.1667, 0.345], ["N", 0.8333, 0.5, 0.345], ["N", 0.0, 0.8333, 0.345], ["N", 1.0, 0.3333, 0.345], ["H", 0.3333, 1.0, 0.3244], ["H", 0.1667, 0.1667, 0.3244], ["H", 0.3333, 0.5, 0.3244], ["H", 0.5, 0.8333, 0.3244], ["H", 0.6667, 0.6667, 0.3244], ["H", 0.6667, 0.1667, 0.3244], ["H", 0.8333, 0.5, 0.3244], ["H", 0.0, 0.8333, 0.3244], ["H", 1.0, 0.3333, 0.3244], ["Ga", 0.0021, 0.5048, 0.999], ["Ga", 0.1665, 0.8344, 0.0008], ["Ga", 0.0078, 1.0, 0.0012], ["Ga", 0.1586, 0.3283, 0.9989], ["Ga", 0.3317, 0.6667, 0.9989], ["Ga", 0.3369, 0.168, 0.0013], ["Ga", 0.4983, 0.5006, 0.9976], ["Ga", 0.6723, 0.835, 0.9981], ["Ga", 0.5031, 0.0012, 0.0067], ["Ga", 0.6658, 0.3347, 0.001], ["Ga", 0.8331, 0.6651, 0.0014], ["Ga", 0.8354, 0.1678, 0.999], ["N", 0.1689, 0.6697, 0.0136], ["N", 0.3347, 0.9995, 0.0141], ["N", 0.1708, 0.1686, 0.0133], ["N", 0.3284, 0.4974, 0.0113], ["N", 0.5046, 0.8332, 0.012], ["N", 0.4985, 0.3369, 0.0134], ["N", 0.6629, 0.6668, 0.0125], ["N", 0.8383, 0.0011, 0.012], ["N", 0.6681, 0.1686, 0.0143], ["N", 0.8338, 0.4989, 0.0132], ["N", 0.0015, 0.8314, 0.0146], ["N", 0.996, 0.3355, 0.0129], ["Ga", 0.1667, 0.6666, 0.0525], ["Ga", 0.3319, 0.9996, 0.0537], ["Ga", 0.1671, 0.1675, 0.0526], ["Ga", 0.3326, 0.4989, 0.0514], ["Ga", 0.5007, 0.8312, 0.0527], ["Ga", 0.4999, 0.3347, 0.0525], ["Ga", 0.6656, 0.6663, 0.052], ["Ga", 0.8338, 0.0001, 0.0519], ["Ga", 0.6687, 0.1687, 0.0535], ["Ga", 0.8343, 0.5001, 0.0525], ["Ga", 0.0001, 0.8328, 0.0532], ["Ga", 0.9996, 0.3341, 0.0521], ["N", 0.0, 0.5, 0.0656], ["N", 0.1667, 0.8333, 0.0656], ["N", 0.0, 0.0, 0.0656], ["N", 0.1667, 0.3333, 0.0656], ["N", 0.3333, 0.6667, 0.0656], ["N", 0.3333, 0.1667, 0.0656], ["N", 0.5, 0.5, 0.0656], ["N", 0.6667, 0.8333, 0.0656], ["N", 0.5, 0.0, 0.0656], ["N", 0.6667, 0.3333, 0.0656], ["N", 0.8333, 0.6667, 0.0656], ["N", 0.8333, 0.1667, 0.0656], ["Ga", 0.0, 0.5, 0.1052], ["Ga", 0.1667, 0.8333, 0.1052], ["Ga", 0.0, 0.0, 0.1052], ["Ga", 0.1667, 0.3333, 0.1052], ["Ga", 0.3333, 0.6667, 0.1052], ["Ga", 0.3333, 0.1667, 0.1052], ["Ga", 0.5, 0.5, 0.1052], ["Ga", 0.6667, 0.8333, 0.1052], ["Ga", 0.5, 0.0, 0.1052], ["Ga", 0.6667, 0.3333, 0.1052], ["Ga", 0.8333, 0.6667, 0.1052], ["Ga", 0.8333, 0.1667, 0.1052], ["N", 0.1667, 0.6667, 0.1182], ["N", 0.3333, 1.0, 0.1182], ["N", 0.1667, 0.1667, 0.1182], ["N", 0.3333, 0.5, 0.1182], ["N", 0.5, 0.8333, 0.1182], ["N", 0.5, 0.3333, 0.1182], ["N", 0.6667, 0.6667, 0.1182], ["N", 0.8333, 1.0, 0.1182], ["N", 0.6667, 0.1667, 0.1182], ["N", 0.8333, 0.5, 0.1182], ["N", 0.0, 0.8333, 0.1182], ["N", 1.0, 0.3333, 0.1182], ["Ga", 0.1667, 0.6667, 0.1579], ["Ga", 0.3333, 1.0, 0.1579], ["Ga", 0.1667, 0.1667, 0.1579], ["Ga", 0.3333, 0.5, 0.1579], ["Ga", 0.5, 0.8333, 0.1579], ["Ga", 0.5, 0.3333, 0.1579], ["Ga", 0.6667, 0.6667, 0.1579], ["Ga", 0.8333, 1.0, 0.1579], ["Ga", 0.6667, 0.1667, 0.1579], ["Ga", 0.8333, 0.5, 0.1579], ["Ga", 0.0, 0.8333, 0.1579], ["Ga", 1.0, 0.3333, 0.1579], ["N", 0.0, 0.5, 0.1708], ["N", 0.1667, 0.8333, 0.1708], ["N", 0.0, 0.0, 0.1708], ["N", 0.1667, 0.3333, 0.1708], ["N", 0.3333, 0.6667, 0.1708], ["N", 0.3333, 0.1667, 0.1708], ["N", 0.5, 0.5, 0.1708], ["N", 0.6667, 0.8333, 0.1708], ["N", 0.5, 0.0, 0.1708], ["N", 0.6667, 0.3333, 0.1708], ["N", 0.8333, 0.6667, 0.1708], ["N", 0.8333, 0.1667, 0.1708], ["Ga", 0.0, 0.5, 0.2105], ["Ga", 0.1667, 0.8333, 0.2105], ["Ga", 0.0, 0.0, 0.2105], ["Ga", 0.1667, 0.3333, 0.2105], ["Ga", 0.3333, 0.6667, 0.2105], ["Ga", 0.3333, 0.1667, 0.2105], ["Ga", 0.5, 0.5, 0.2105], ["Ga", 0.6667, 0.8333, 0.2105], ["Ga", 0.5, 0.0, 0.2105], ["Ga", 0.6667, 0.3333, 0.2105], ["Ga", 0.8333, 0.6667, 0.2105], ["Ga", 0.8333, 0.1667, 0.2105], ["N", 0.1667, 0.6667, 0.2235], ["N", 0.3333, 1.0, 0.2235], ["N", 0.1667, 0.1667, 0.2235], ["N", 0.3333, 0.5, 0.2235], ["N", 0.5, 0.8333, 0.2235], ["N", 0.5, 0.3333, 0.2235], ["N", 0.6667, 0.6667, 0.2235], ["N", 0.8333, 1.0, 0.2235], ["N", 0.6667, 0.1667, 0.2235], ["N", 0.8333, 0.5, 0.2235], ["N", 0.0, 0.8333, 0.2235], ["N", 1.0, 0.3333, 0.2235], ["H", 0.3333, 1.0, 0.2441], ["H", 0.1667, 0.1667, 0.2441], ["H", 0.3333, 0.5, 0.2441], ["H", 0.5, 0.8333, 0.2441], ["H", 0.6667, 0.6667, 0.2441], ["H", 0.6667, 0.1667, 0.2441], ["H", 0.8333, 0.5, 0.2441], ["H", 0.0, 0.8333, 0.2441], ["H", 1.0, 0.3333, 0.2441], ["O", 0.5127, 0.3649, 0.711], ["O", 0.4978, 0.3182, 0.9197], ["O", 0.8526, 0.707, 0.7456], ["O", 0.6412, 0.3249, 0.8305], ["Ge", 0.503, 0.2133, 0.9452], ["O", 0.5533, 0.5724, 0.6052], ["O", 0.4856, 0.5069, 0.9608], ["O", 0.2587, 0.8408, 0.7886], ["O", 0.3464, 0.6934, 0.6067], ["O", 0.4997, 0.1847, 0.7841], ["O", 0.0295, 0.8563, 0.9206], ["Hf", 0.9113, 0.9039, 0.7417], ["Ge", 0.0913, 0.8352, 0.7929], ["O", 0.9747, 0.2383, 0.7564], ["Ge", 0.8329, 0.4881, 0.6175], ["O", 0.3358, 0.8366, 0.6535], ["Ge", 0.3167, 0.0495, 0.8833], ["Hf", 0.9254, 0.3474, 0.7238], ["O", 0.9987, 0.2106, 0.8147], ["Ge", 0.5923, 0.3051, 0.8643], ["O", 0.1981, 0.2226, 0.782], ["Ge", 0.2246, 0.2783, 0.6236], ["O", 0.8669, 0.9744, 0.775], ["O", 0.052, 0.8979, 0.8212], ["Ge", 0.1725, 0.9932, 0.9404], ["O", 0.3313, 0.6665, 0.7524], ["O", 0.2126, 0.3258, 0.8565], ["O", 0.9213, 0.907, 0.6986], ["O", 0.638, 0.4745, 0.8762], ["O", 0.6994, 0.6446, 0.6964], ["O", 0.0149, 0.486, 0.757], ["O", 0.6841, 0.4772, 0.7834], ["O", 0.7323, 0.8652, 0.6077], ["O", 0.9108, 0.5526, 0.8948], ["O", 0.1861, 0.8448, 0.9626], ["O", 0.3292, 0.6944, 0.9626], ["O", 0.0876, 0.2526, 0.6008], ["Ge", 0.7982, 0.6144, 0.8865], ["Hf", 0.5133, 0.4996, 0.9227], ["O", 0.7586, 0.1338, 0.9649], ["O", 0.4113, 0.2132, 0.8679], ["Hf", 0.0426, 0.1196, 0.6871], ["O", 0.0651, 0.3102, 0.9089], ["O", 0.3306, 0.2296, 0.6067], ["Ge", 0.6464, 0.0038, 0.7216], ["O", 0.1661, 0.5543, 0.706], ["O", 0.5573, 0.0987, 0.9331], ["O", 0.2484, 0.1849, 0.6842], ["Ge", 0.0897, 0.6243, 0.8864], ["Hf", 0.8495, 0.5405, 0.7601], ["O", 0.0723, 0.7484, 0.6829], ["O", 0.3432, 0.1302, 0.9645], ["O", 0.8974, 0.0376, 0.9295], ["O", 0.8389, 0.0241, 0.6616], ["O", 0.0336, 0.9721, 0.9653], ["Ge", 0.6382, 0.1738, 0.7697], ["Ge", 0.5259, 0.506, 0.693], ["Ge", 0.8407, 0.7962, 0.6183], ["Ge", 0.7322, 0.0112, 0.941], ["Ge", 0.5505, 0.3476, 0.803], ["Ge", 0.426, 0.9475, 0.6792], ["O", 0.8086, 0.1617, 0.6044], ["O", 0.6551, 0.9696, 0.9083], ["O", 0.7548, 0.1726, 0.7131], ["Ge", 0.1382, 0.2381, 0.7516], ["O", 0.4481, 0.6024, 0.7048], ["O", 0.3584, 0.4933, 0.9029], ["O", 0.1216, 0.7403, 0.8592], ["Ge", 0.3878, 0.1942, 0.7009], ["O", 0.8879, 0.5113, 0.7125], ["O", 0.3118, 0.0203, 0.9181], ["O", 0.8319, 0.506, 0.6523], ["O", 0.1529, 0.0017, 0.8704], ["Ge", 0.0455, 0.8442, 0.8548], ["Ge", 0.4769, 0.5636, 0.6361], ["Ge", 0.3044, 0.5547, 0.7255], ["O", 0.0895, 0.1728, 0.6466], ["O", 0.1403, 0.5157, 0.8717], ["Ge", 0.5732, 0.0643, 0.8987], ["O", 0.5366, 0.0151, 0.748], ["Hf", 0.7191, 0.8371, 0.6799], ["O", 0.0214, 0.2744, 0.7002], ["O", 0.8281, 0.6787, 0.9655], ["O", 0.6762, 0.3616, 0.6049], ["O", 0.9873, 0.9611, 0.6062], ["Hf", 0.3008, 0.9386, 0.7495], ["O", 0.4174, 0.3725, 0.8135], ["O", 0.4272, 0.9753, 0.8774], ["O", 0.4845, 0.9917, 0.6066], ["O", 0.6935, 0.8531, 0.9592], ["O", 0.7295, 0.1229, 0.7912], ["O", 0.9957, 0.6505, 0.7909], ["O", 0.2634, 0.3889, 0.7354], ["O", 0.8356, 0.7685, 0.6528], ["Hf", 0.867, 0.6291, 0.6824], ["O", 0.6402, 0.3298, 0.9652], ["Hf", 0.1744, 0.6189, 0.7792], ["O", 0.1935, 0.7005, 0.9147], ["Ge", 0.1991, 0.4063, 0.8852], ["O", 0.721, 0.663, 0.9132], ["O", 0.0788, 0.0978, 0.7293], ["Ge", 0.1517, 0.706, 0.7079], ["O", 0.1338, 0.7448, 0.7412], ["O", 0.8472, 0.6566, 0.6027], ["O", 0.2136, 0.5057, 0.8034], ["O", 0.1101, 0.9356, 0.7643], ["O", 0.3238, 0.866, 0.7091], ["Ge", 0.8937, 0.1338, 0.7875], ["Ge", 0.3369, 0.8396, 0.6175], ["O", 0.9821, 0.4977, 0.6049], ["Hf", 0.2149, 0.3361, 0.8164], ["O", 0.1866, 0.153, 0.9262], ["Ge", 0.0629, 0.1979, 0.9339], ["O", 0.2946, 0.4518, 0.6339], ["O", 0.1838, 0.8332, 0.6063], ["O", 0.8697, 0.7559, 0.8642], ["O", 0.5681, 0.9253, 0.6897], ["O", 0.7215, 0.8979, 0.7241], ["O", 0.5054, 0.4543, 0.6593], ["O", 0.4706, 0.1214, 0.6809], ["O", 0.6742, 0.2269, 0.8821], ["O", 0.5602, 0.7204, 0.6545], ["Ge", 0.1779, 0.6856, 0.9498], ["O", 0.3411, 0.1084, 0.7318], ["Hf", 0.9046, 0.0852, 0.6229], ["Hf", 0.8629, 0.8218, 0.9404], ["O", 0.754, 0.3223, 0.7519], ["O", 0.0701, 0.2623, 0.9662], ["O", 0.0287, 0.5422, 0.9626]]}, "structure_after_r2scan": {"lattice_angstrom": [[9.567, 5.524, 0.0], [-9.567, 5.524, 0.0], [0.0, 0.0, 49.353]], "sites_fractional": [["Ga", 0.0013, 0.5009, 0.5679], ["Ga", 0.1689, 0.8327, 0.5693], ["Ga", 0.0016, 0.9953, 0.5672], ["Ga", 0.1545, 0.3229, 0.5665], ["Ga", 0.334, 0.665, 0.5694], ["Ga", 0.332, 0.1712, 0.5703], ["Ga", 0.5025, 0.5023, 0.5698], ["Ga", 0.6712, 0.8352, 0.5697], ["Ga", 0.5004, 0.0008, 0.5697], ["Ga", 0.6643, 0.3322, 0.5681], ["Ga", 0.8334, 0.6607, 0.5639], ["Ga", 0.829, 0.1698, 0.568], ["N", 0.1687, 0.6663, 0.5553], ["N", 0.3337, 0.0045, 0.5565], ["N", 0.1652, 0.1613, 0.5545], ["N", 0.3292, 0.494, 0.5573], ["N", 0.5043, 0.8331, 0.5563], ["N", 0.4988, 0.3353, 0.5562], ["N", 0.6685, 0.669, 0.5551], ["N", 0.8363, 0.0023, 0.5558], ["N", 0.6621, 0.1655, 0.5553], ["N", 0.8327, 0.4955, 0.5539], ["N", 0.0022, 0.8302, 0.555], ["N", 0.9957, 0.3335, 0.5545], ["Ga", 0.1671, 0.6668, 0.5161], ["Ga", 0.3337, 0.0013, 0.5168], ["Ga", 0.1672, 0.1656, 0.5155], ["Ga", 0.3331, 0.4997, 0.5167], ["Ga", 0.501, 0.8338, 0.5166], ["Ga", 0.4994, 0.3334, 0.5165], ["Ga", 0.666, 0.6674, 0.5157], ["Ga", 0.8335, 0.0003, 0.5162], ["Ga", 0.6654, 0.1661, 0.516], ["Ga", 0.8333, 0.4984, 0.515], ["Ga", 0.0017, 0.8337, 0.5154], ["Ga", 0.999, 0.3335, 0.5154], ["N", 0.0, 0.5, 0.5029], ["N", 0.1667, 0.8333, 0.5029], ["N", 0.0, 0.0, 0.5029], ["N", 0.1667, 0.3333, 0.5029], ["N", 0.3333, 0.6667, 0.5029], ["N", 0.3333, 0.1667, 0.5029], ["N", 0.5, 0.5, 0.5029], ["N", 0.6667, 0.8333, 0.5029], ["N", 0.5, 0.0, 0.5029], ["N", 0.6667, 0.3333, 0.5029], ["N", 0.8333, 0.6667, 0.5029], ["N", 0.8333, 0.1667, 0.5029], ["Ga", 0.0, 0.5, 0.4633], ["Ga", 0.1667, 0.8333, 0.4633], ["Ga", 0.0, 0.0, 0.4633], ["Ga", 0.1667, 0.3333, 0.4633], ["Ga", 0.3333, 0.6667, 0.4633], ["Ga", 0.3333, 0.1667, 0.4633], ["Ga", 0.5, 0.5, 0.4633], ["Ga", 0.6667, 0.8333, 0.4633], ["Ga", 0.5, 0.0, 0.4633], ["Ga", 0.6667, 0.3333, 0.4633], ["Ga", 0.8333, 0.6667, 0.4633], ["Ga", 0.8333, 0.1667, 0.4633], ["N", 0.1667, 0.6667, 0.4503], ["N", 0.3333, 1.0, 0.4503], ["N", 0.1667, 0.1667, 0.4503], ["N", 0.3333, 0.5, 0.4503], ["N", 0.5, 0.8333, 0.4503], ["N", 0.5, 0.3333, 0.4503], ["N", 0.6667, 0.6667, 0.4503], ["N", 0.8333, 1.0, 0.4503], ["N", 0.6667, 0.1667, 0.4503], ["N", 0.8333, 0.5, 0.4503], ["N", 0.0, 0.8333, 0.4503], ["N", 1.0, 0.3333, 0.4503], ["Ga", 0.1667, 0.6667, 0.4106], ["Ga", 0.3333, 1.0, 0.4106], ["Ga", 0.1667, 0.1667, 0.4106], ["Ga", 0.3333, 0.5, 0.4106], ["Ga", 0.5, 0.8333, 0.4106], ["Ga", 0.5, 0.3333, 0.4106], ["Ga", 0.6667, 0.6667, 0.4106], ["Ga", 0.8333, 1.0, 0.4106], ["Ga", 0.6667, 0.1667, 0.4106], ["Ga", 0.8333, 0.5, 0.4106], ["Ga", 0.0, 0.8333, 0.4106], ["Ga", 1.0, 0.3333, 0.4106], ["N", 0.0, 0.5, 0.3977], ["N", 0.1667, 0.8333, 0.3977], ["N", 0.0, 0.0, 0.3977], ["N", 0.1667, 0.3333, 0.3977], ["N", 0.3333, 0.6667, 0.3977], ["N", 0.3333, 0.1667, 0.3977], ["N", 0.5, 0.5, 0.3977], ["N", 0.6667, 0.8333, 0.3977], ["N", 0.5, 0.0, 0.3977], ["N", 0.6667, 0.3333, 0.3977], ["N", 0.8333, 0.6667, 0.3977], ["N", 0.8333, 0.1667, 0.3977], ["Ga", 0.0, 0.5, 0.358], ["Ga", 0.1667, 0.8333, 0.358], ["Ga", 0.0, 0.0, 0.358], ["Ga", 0.1667, 0.3333, 0.358], ["Ga", 0.3333, 0.6667, 0.358], ["Ga", 0.3333, 0.1667, 0.358], ["Ga", 0.5, 0.5, 0.358], ["Ga", 0.6667, 0.8333, 0.358], ["Ga", 0.5, 0.0, 0.358], ["Ga", 0.6667, 0.3333, 0.358], ["Ga", 0.8333, 0.6667, 0.358], ["Ga", 0.8333, 0.1667, 0.358], ["N", 0.1667, 0.6667, 0.345], ["N", 0.3333, 1.0, 0.345], ["N", 0.1667, 0.1667, 0.345], ["N", 0.3333, 0.5, 0.345], ["N", 0.5, 0.8333, 0.345], ["N", 0.5, 0.3333, 0.345], ["N", 0.6667, 0.6667, 0.345], ["N", 0.8333, 1.0, 0.345], ["N", 0.6667, 0.1667, 0.345], ["N", 0.8333, 0.5, 0.345], ["N", 0.0, 0.8333, 0.345], ["N", 1.0, 0.3333, 0.345], ["H", 0.3333, 1.0, 0.3244], ["H", 0.1667, 0.1667, 0.3244], ["H", 0.3333, 0.5, 0.3244], ["H", 0.5, 0.8333, 0.3244], ["H", 0.6667, 0.6667, 0.3244], ["H", 0.6667, 0.1667, 0.3244], ["H", 0.8333, 0.5, 0.3244], ["H", 0.0, 0.8333, 0.3244], ["H", 1.0, 0.3333, 0.3244], ["Ga", 0.0017, 0.5044, 0.9989], ["Ga", 0.166, 0.8343, 0.0007], ["Ga", 0.0075, 0.9996, 0.001], ["Ga", 0.1597, 0.3287, 0.9987], ["Ga", 0.3314, 0.6667, 0.999], ["Ga", 0.3364, 0.1682, 0.0011], ["Ga", 0.4982, 0.5012, 0.9975], ["Ga", 0.6719, 0.8355, 0.9983], ["Ga", 0.5016, 0.0009, 0.0064], ["Ga", 0.6658, 0.3355, 0.001], ["Ga", 0.8328, 0.6655, 0.0014], ["Ga", 0.8338, 0.168, 0.9993], ["N", 0.1686, 0.6698, 0.0136], ["N", 0.3337, 0.9995, 0.014], ["N", 0.1705, 0.1685, 0.0131], ["N", 0.3289, 0.498, 0.0113], ["N", 0.504, 0.8334, 0.012], ["N", 0.4984, 0.3371, 0.0133], ["N", 0.6628, 0.6673, 0.0125], ["N", 0.8382, 0.0016, 0.012], ["N", 0.6671, 0.1684, 0.0141], ["N", 0.8339, 0.4994, 0.0132], ["N", 0.0014, 0.8317, 0.0145], ["N", 0.9968, 0.3353, 0.0126], ["Ga", 0.1665, 0.6667, 0.0525], ["Ga", 0.3318, 0.9997, 0.0536], ["Ga", 0.1671, 0.1675, 0.0525], ["Ga", 0.3326, 0.499, 0.0514], ["Ga", 0.5006, 0.8313, 0.0527], ["Ga", 0.4997, 0.3347, 0.0525], ["Ga", 0.6654, 0.6663, 0.052], ["Ga", 0.834, 0.0002, 0.052], ["Ga", 0.6684, 0.1686, 0.0535], ["Ga", 0.8343, 0.5002, 0.0525], ["Ga", 0.0001, 0.8328, 0.0532], ["Ga", 0.9998, 0.3342, 0.052], ["N", 0.0, 0.5, 0.0656], ["N", 0.1667, 0.8333, 0.0656], ["N", 0.0, 0.0, 0.0656], ["N", 0.1667, 0.3333, 0.0656], ["N", 0.3333, 0.6667, 0.0656], ["N", 0.3333, 0.1667, 0.0656], ["N", 0.5, 0.5, 0.0656], ["N", 0.6667, 0.8333, 0.0656], ["N", 0.5, 0.0, 0.0656], ["N", 0.6667, 0.3333, 0.0656], ["N", 0.8333, 0.6667, 0.0656], ["N", 0.8333, 0.1667, 0.0656], ["Ga", 0.0, 0.5, 0.1052], ["Ga", 0.1667, 0.8333, 0.1052], ["Ga", 0.0, 0.0, 0.1052], ["Ga", 0.1667, 0.3333, 0.1052], ["Ga", 0.3333, 0.6667, 0.1052], ["Ga", 0.3333, 0.1667, 0.1052], ["Ga", 0.5, 0.5, 0.1052], ["Ga", 0.6667, 0.8333, 0.1052], ["Ga", 0.5, 0.0, 0.1052], ["Ga", 0.6667, 0.3333, 0.1052], ["Ga", 0.8333, 0.6667, 0.1052], ["Ga", 0.8333, 0.1667, 0.1052], ["N", 0.1667, 0.6667, 0.1182], ["N", 0.3333, 1.0, 0.1182], ["N", 0.1667, 0.1667, 0.1182], ["N", 0.3333, 0.5, 0.1182], ["N", 0.5, 0.8333, 0.1182], ["N", 0.5, 0.3333, 0.1182], ["N", 0.6667, 0.6667, 0.1182], ["N", 0.8333, 1.0, 0.1182], ["N", 0.6667, 0.1667, 0.1182], ["N", 0.8333, 0.5, 0.1182], ["N", 0.0, 0.8333, 0.1182], ["N", 1.0, 0.3333, 0.1182], ["Ga", 0.1667, 0.6667, 0.1579], ["Ga", 0.3333, 1.0, 0.1579], ["Ga", 0.1667, 0.1667, 0.1579], ["Ga", 0.3333, 0.5, 0.1579], ["Ga", 0.5, 0.8333, 0.1579], ["Ga", 0.5, 0.3333, 0.1579], ["Ga", 0.6667, 0.6667, 0.1579], ["Ga", 0.8333, 1.0, 0.1579], ["Ga", 0.6667, 0.1667, 0.1579], ["Ga", 0.8333, 0.5, 0.1579], ["Ga", 0.0, 0.8333, 0.1579], ["Ga", 1.0, 0.3333, 0.1579], ["N", 0.0, 0.5, 0.1708], ["N", 0.1667, 0.8333, 0.1708], ["N", 0.0, 0.0, 0.1708], ["N", 0.1667, 0.3333, 0.1708], ["N", 0.3333, 0.6667, 0.1708], ["N", 0.3333, 0.1667, 0.1708], ["N", 0.5, 0.5, 0.1708], ["N", 0.6667, 0.8333, 0.1708], ["N", 0.5, 0.0, 0.1708], ["N", 0.6667, 0.3333, 0.1708], ["N", 0.8333, 0.6667, 0.1708], ["N", 0.8333, 0.1667, 0.1708], ["Ga", 0.0, 0.5, 0.2105], ["Ga", 0.1667, 0.8333, 0.2105], ["Ga", 0.0, 0.0, 0.2105], ["Ga", 0.1667, 0.3333, 0.2105], ["Ga", 0.3333, 0.6667, 0.2105], ["Ga", 0.3333, 0.1667, 0.2105], ["Ga", 0.5, 0.5, 0.2105], ["Ga", 0.6667, 0.8333, 0.2105], ["Ga", 0.5, 0.0, 0.2105], ["Ga", 0.6667, 0.3333, 0.2105], ["Ga", 0.8333, 0.6667, 0.2105], ["Ga", 0.8333, 0.1667, 0.2105], ["N", 0.1667, 0.6667, 0.2235], ["N", 0.3333, 1.0, 0.2235], ["N", 0.1667, 0.1667, 0.2235], ["N", 0.3333, 0.5, 0.2235], ["N", 0.5, 0.8333, 0.2235], ["N", 0.5, 0.3333, 0.2235], ["N", 0.6667, 0.6667, 0.2235], ["N", 0.8333, 1.0, 0.2235], ["N", 0.6667, 0.1667, 0.2235], ["N", 0.8333, 0.5, 0.2235], ["N", 0.0, 0.8333, 0.2235], ["N", 1.0, 0.3333, 0.2235], ["H", 0.3333, 1.0, 0.2441], ["H", 0.1667, 0.1667, 0.2441], ["H", 0.3333, 0.5, 0.2441], ["H", 0.5, 0.8333, 0.2441], ["H", 0.6667, 0.6667, 0.2441], ["H", 0.6667, 0.1667, 0.2441], ["H", 0.8333, 0.5, 0.2441], ["H", 0.0, 0.8333, 0.2441], ["H", 1.0, 0.3333, 0.2441], ["O", 0.5083, 0.3466, 0.7099], ["O", 0.497, 0.3172, 0.9197], ["O", 0.8493, 0.6836, 0.7435], ["O", 0.6423, 0.3196, 0.8314], ["Ge", 0.5044, 0.2157, 0.9456], ["O", 0.5515, 0.5633, 0.6048], ["O", 0.4876, 0.5071, 0.9606], ["O", 0.2562, 0.8219, 0.7882], ["O", 0.3442, 0.6863, 0.6063], ["O", 0.5015, 0.1672, 0.7856], ["O", 0.0249, 0.853, 0.9201], ["Hf", 0.9077, 0.8816, 0.7413], ["Ge", 0.0886, 0.8147, 0.7926], ["O", 0.9708, 0.2156, 0.7566], ["Ge", 0.8314, 0.4817, 0.6178], ["O", 0.3343, 0.8248, 0.6533], ["Ge", 0.3151, 0.0465, 0.883], ["Hf", 0.9202, 0.3238, 0.7237], ["O", 0.9972, 0.1883, 0.8147], ["Ge", 0.5906, 0.3037, 0.8651], ["O", 0.1965, 0.2008, 0.7815], ["Ge", 0.2206, 0.2675, 0.6236], ["O", 0.8651, 0.9511, 0.775], ["O", 0.0468, 0.879, 0.8203], ["Ge", 0.17, 0.989, 0.9398], ["O", 0.3268, 0.645, 0.7515], ["O", 0.2136, 0.3247, 0.8558], ["O", 0.9167, 0.8839, 0.6983], ["O", 0.6358, 0.4748, 0.8759], ["O", 0.6926, 0.6259, 0.6955], ["O", 0.0132, 0.4653, 0.7561], ["O", 0.6828, 0.4604, 0.7826], ["O", 0.7309, 0.8585, 0.6077], ["O", 0.9068, 0.5491, 0.8946], ["O", 0.184, 0.8443, 0.9624], ["O", 0.3276, 0.6947, 0.9627], ["O", 0.0843, 0.244, 0.6008], ["Ge", 0.7961, 0.6136, 0.8867], ["Hf", 0.5114, 0.4982, 0.9225], ["O", 0.7714, 0.1454, 0.9643], ["O", 0.4093, 0.2121, 0.8681], ["Hf", 0.0385, 0.0981, 0.6868], ["O", 0.0638, 0.3055, 0.9077], ["O", 0.3254, 0.2177, 0.6067], ["Ge", 0.6414, 0.9802, 0.7224], ["O", 0.1646, 0.5356, 0.7048], ["O", 0.5519, 0.0951, 0.934], ["O", 0.2432, 0.1577, 0.6838], ["Ge", 0.0861, 0.6191, 0.8867], ["Hf", 0.8471, 0.5194, 0.7591], ["O", 0.07, 0.7308, 0.6832], ["O", 0.3431, 0.1314, 0.9642], ["O", 0.9003, 0.0399, 0.9296], ["O", 0.8373, 0.0084, 0.6619], ["O", 0.0338, 0.9739, 0.965], ["Ge", 0.6355, 0.1517, 0.7706], ["Ge", 0.5204, 0.4864, 0.6917], ["Ge", 0.8394, 0.7893, 0.6183], ["Ge", 0.737, 0.0171, 0.9412], ["Ge", 0.5514, 0.3336, 0.803], ["Ge", 0.4274, 0.9324, 0.6791], ["O", 0.8073, 0.1557, 0.6048], ["O", 0.6578, 0.9738, 0.9088], ["O", 0.7501, 0.1484, 0.7136], ["Ge", 0.1347, 0.2164, 0.7514], ["O", 0.4414, 0.5807, 0.7037], ["O", 0.3562, 0.4901, 0.9025], ["O", 0.1209, 0.7372, 0.8599], ["Ge", 0.3848, 0.1741, 0.7008], ["O", 0.8785, 0.4857, 0.7123], ["O", 0.3058, 0.0097, 0.9173], ["O", 0.8298, 0.4959, 0.6526], ["O", 0.1547, 0.001, 0.8683], ["Ge", 0.0435, 0.839, 0.8547], ["Ge", 0.4728, 0.551, 0.6355], ["Ge", 0.2994, 0.5323, 0.7248], ["O", 0.0873, 0.1632, 0.6469], ["O", 0.1369, 0.512, 0.8713], ["Ge", 0.571, 0.0639, 0.8995], ["O", 0.5319, 0.9935, 0.7487], ["Hf", 0.7151, 0.8196, 0.6794], ["O", 0.0172, 0.2526, 0.7003], ["O", 0.8276, 0.6816, 0.9655], ["O", 0.6753, 0.3555, 0.6049], ["O", 0.9853, 0.9548, 0.6063], ["Hf", 0.2961, 0.9181, 0.7492], ["O", 0.4164, 0.3576, 0.8124], ["O", 0.4293, 0.9761, 0.877], ["O", 0.4837, 0.9849, 0.6066], ["O", 0.6952, 0.8584, 0.9596], ["O", 0.7263, 0.0969, 0.7912], ["O", 0.9923, 0.6304, 0.79], ["O", 0.2579, 0.3662, 0.7345], ["O", 0.8324, 0.7565, 0.6526], ["Hf", 0.8646, 0.6134, 0.6837], ["O", 0.643, 0.3327, 0.9651], ["Hf", 0.1713, 0.5985, 0.7784], ["O", 0.1912, 0.695, 0.9148], ["Ge", 0.1981, 0.404, 0.8844], ["O", 0.7194, 0.6625, 0.9133], ["O", 0.0731, 0.0762, 0.7289], ["Ge", 0.1544, 0.6886, 0.7071], ["O", 0.1319, 0.7235, 0.7405], ["O", 0.846, 0.6502, 0.6027], ["O", 0.2097, 0.4824, 0.8017], ["O", 0.105, 0.9127, 0.7636], ["O", 0.3239, 0.8492, 0.7088], ["Ge", 0.8913, 0.1097, 0.7876], ["Ge", 0.3354, 0.8324, 0.6173], ["O", 0.9816, 0.4942, 0.605], ["Hf", 0.2131, 0.3172, 0.8158], ["O", 0.1859, 0.1478, 0.9249], ["Ge", 0.0676, 0.1992, 0.9333], ["O", 0.2904, 0.4423, 0.6331], ["O", 0.1833, 0.8287, 0.6062], ["O", 0.8679, 0.7542, 0.8642], ["O", 0.566, 0.906, 0.69], ["O", 0.7171, 0.8752, 0.7243], ["O", 0.4981, 0.4368, 0.658], ["O", 0.4733, 0.1061, 0.6814], ["O", 0.6726, 0.2293, 0.8839], ["O", 0.5563, 0.706, 0.6542], ["Ge", 0.1759, 0.6845, 0.9498], ["O", 0.3404, 0.0905, 0.732], ["Hf", 0.9011, 0.0768, 0.6231], ["Hf", 0.8606, 0.8225, 0.9403], ["O", 0.7521, 0.299, 0.7527], ["O", 0.0894, 0.2768, 0.9646], ["O", 0.0255, 0.5428, 0.9626]]}, "definitions": "The barrier for holes is the channel's valence edge less the insulator's, and that for electrons is the insulator's conduction edge less the channel's. By our own rule, the glass's valence edge passes over one filled level for every 20 anions, which in oxides usually puts it 0.2 to 0.7 eV under the highest, and with nitrogen can put it further. Its conduction edge passes over up to as many empty levels that are spread over fewer than ten atoms.", "run_times": ["r²SCAN and HSE06 on the channel's crystal (4 atoms): 11 s on 16 vCPUs (Intel Xeon).", "melt, quench and vibrations of the glass with PET-MAD, 6 runs (111 atoms): 2,242 to 2,909 s each on 4 vCPUs (AMD EPYC).", "r²SCAN relaxation of the glass in the DFT code, 6 runs (111 atoms): 162 to 898 s each on 16 vCPUs (AMD EPYC).", "levels of the glass in the DFT code, once with HSE06 and twice with dielectric-dependent PBE0, 6 runs (111 atoms): 508 to 974 s each on 16 vCPUs (AMD EPYC).", "melt and quench of the insulator on the channel with PET-MAD, 10 runs (297 atoms): 1,181 to 2,444 s each on 16 vCPUs (AMD EPYC, Intel Xeon).", "r²SCAN relaxation of the stack in the DFT code, 10 runs (387 atoms): 442 to 1,421 s each on 16 vCPUs (AMD EPYC, Intel Xeon)."]}